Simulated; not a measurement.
{"title": "Selective deposition: GaMe₃ [trimethylgallium] on a layer of the inhibitor SiMe₃(NMe₂) [(dimethylamino)trimethylsilane] on amorphous SiO₂ with 4.1 OH per nm²", "layer": {"each_molecule_binds_by": "SiMe₃(NMe₂) + H* → SiC₃H₉* + C₂H₇N", "molecules_in_the_full_cell": 4, "molecules_per_nm2": 2.8, "note": "The layer is taken as given here, whether or not it would form and last at a process's temperature."}, "notation": "A star marks what is bound to the surface, and an inhibitor's group is written as its formula in square brackets.", "series": [{"series": "Selective deposition: GaMe₃ [trimethylgallium] on a layer of SiMe₃(NMe₂) [(dimethylamino)trimethylsilane] on each surface", "what_changes": "the surface"}, {"series": "Selective deposition: each precursor on a layer of SiMe₃(NMe₂) [(dimethylamino)trimethylsilane] on amorphous SiO₂ with 4.1 OH per nm²", "what_changes": "the precursor"}, {"series": "Selective deposition: GaMe₃ [trimethylgallium] on a layer of each inhibitor on amorphous SiO₂ with 4.1 OH per nm²", "what_changes": "the inhibitor"}], "method": {"slab": "The slab was cut from a glass that the learned potential PET-MAD-S 1.6 quenched from the melt, and that r²SCAN+rVV10 relaxed to zero stress. Its lower part is held, and the cut bonds there are capped with H or OH. That potential chose which silanols to condense, and annealed the top, and r²SCAN+rVV10 then chose among several forms. Learned potentials proposed the layer's packing. For this record DFT relaxed all but the 34 held atoms of the slab's 149 (Si₃₃C₁₂H₄₄O₆₀), in a periodic cell of 12.05 by 12.04 Å at 91° (1.45 nm²) that is 30 Å high. Those atoms and that height are the full layer's.", "dft": "Plane-wave PAW DFT, with a cutoff of 540 eV (around which the plane waves fade out), the Γ point alone, Gaussian smearing of 0.01 eV and a dipole correction. Each gas is one molecule in a box, at the same cutoff. Structures were converged on r²SCAN+rVV10's own forces, to 0.05 eV/Å, or at worst 0.1, unless a doubt says otherwise, by our optimiser, in which a learned potential only chooses the next point. Each energy is then a single point with a search for lower electronic states, magnetic ones included. The values in HSE06-D3(BJ), optB88-vdW, rev-vdW-DF2 and ωB97M-V are such single points on r²SCAN+rVV10's structures, and not those methods' own minima or saddles.", "search": "The structures were proposed by the potential PET-MAD (PET-MAD-S 1.6, learned from r²SCAN without spin), with D3(BJ) added. For binding, the whole precursor was dropped on the layer from up to 32 starts, and the lowest were briefly annealed with the layer. A reaction's own start counts as bound too, unless the potential's way in to it has a hump that would hinder it. A lower start behind such a hump is noted, or listed as a reaction if it binds by over 1.8 eV. Each search's energies count from the lowest, in DFT, of a few forms of the layer alone, among them any lower one that it had itself made. These reactions were searched, unless a note says otherwise: the sort that is fastest on the clean face and up to two others, at the roomiest places that the layer leaves, and the likeliest of a few sorts of attack on the inhibitor. For each, the precursor was lowered into the layer from up to 32 starts, held with its bonds half made, and annealed. The lowest structures were climbed to saddles, or scanned along those bonds. Where the top was low, the precursor was also drawn back out by stages, to look for a higher point on its way in. DFT then converged the best path's top and its products, but didn't follow the path between them. A saddle has a negative curvature in DFT along the reacting bonds, and may have soft unstable motions besides. Where none was reached, the top is a structure that springs held, without the springs' energy, which can lie above or below the true saddle. Where the way in has a top too, the values are for the one whose free energy at 500 K is estimated to be higher, and each rate takes whichever is higher by its own method and temperature. A second learned potential also annealed some of the best structures, and its structure is used where DFT found that clearly lower. A lower pose or path, or another reaction altogether, may exist.", "states": "All of these are r²SCAN+rVV10's, unless a key names another method. An atom's number is its place in the cell, and a bonded neighbour is any atom within about 1.3 times the sum of the covalent radii, which at a saddle can be a mere contact. Energies count from the surface before the step, with any arriving gas far away. A slab's gap and edges are those of the whole thin slab at its k-points, surface states and underside included, so they aren't the material's own. The dipole is the whole cell's, and is positive where its positive end is on top. The room above a site is the mean distance to the inhibitors' nearest heavy atom from points 1.5, 3 and 4.5 Å above it, each counted up to 6 Å. Positions are those of the precursor and the atoms that hold it, with the vacuum along +z.", "rates": "Rates are by transition-state theory, from each named method's energies on r²SCAN+rVV10's structures, with a value for each temperature. The spread is the range of the methods' logarithms. rev-vdW-DF2 and optB88-vdW are close kin, so their agreement shows little. Gases are ideal, with their translation, rigid rotation, symmetry number and spin. Calculated vibrations are r²SCAN+rVV10's harmonic ones, of the whole molecule and of the surface's light atoms that it engages. A small imaginary one counts as real, and any under 50 cm⁻¹ is raised to that. Estimated vibrations come from a rule of ours, which turns a gas's rigid motions into soft vibrations and is fitted to calculated ones, so their prefactors are only typical ones. On 919 calculated states, most of them outside that fit, it misses the free energy's thermal part by 12% on average (about 13-fold in a rate at 280 °C), and by far more with bulky ligands, so it's shifted to match a like calculated state where there is one. For a bulky precursor that is bonded or reacting on an insulator's layer, that shift instead comes from fits of ours to how tightly its structure is held, made on about 4,000 calculated states. With each face left out in turn, they miss those states' thermal part by 5% on average (about threefold in a rate at 250 °C). They're less sure in the most crowded states, and at a top that is no saddle. Every site is taken to cover 0.2 nm², to match the calculated one, to ignore its neighbours and to trap each molecule that strikes it while it's empty. Desorption follows from that by detailed balance. “At once” marks a constant over kT/h, about 10¹³ s⁻¹, where this theory fails and no spread is given. A reaction's rate is how fast an unreacted site is converted for good, if that were its only reaction. A product can fall back until its by-product leaves, or until a further step uses it up, which is assumed to take a second. Only the time that a site spends unreacted is counted, so a rate can exceed that step's. The rate includes the wait for a molecule, so it can't exceed the collisions, and methods that all reach that limit may still differ on the barrier. Tunnelling, other conformers and a weakly bound molecule's free gliding are left out, so the spread isn't the whole error. These are single steps on an ideal face, and not rates of growth."}, "known_errors": ["This method's transition states missed our check against measurements: r²SCAN+rVV10 put 18 of 19, mostly of small molecules on silicon and metals, lower against the gas than experiments do, and was off by 0.38 eV on average (76% of their mean size, or 3.7 decades in a rate at 250 °C), and rev-vdW-DF2 by 0.30 eV (59%). A second check judged r²SCAN+rVV10's mean errors by pass marks that we fixed beforehand. Its measurements are mostly of small molecules, and its desorptions mostly of weakly bound ones, near 200 K. The 55 free-energy barriers to desorption from metals were 22% off, mostly too high, which passes, but is no better than guessing one value for all (rev-vdW-DF2 was 30% off, mostly too low, and misses). Without Au and Ag r²SCAN+rVV10's error is 32%, which would miss. The 31 on bare oxides and graphite were 18% off, which passes (rev-vdW-DF2 was 29% off, and misses). The 20 prefactors of desorption were 1.5 decades off, mostly too high, which only just passes, but is no better than guessing one value for all. The 16 free-energy barriers to a first reaction on metals were 26% off, mostly too low, which misses (rev-vdW-DF2 was 26% off, mostly too low, and misses). The 14 free-energy barriers to a layer's decomposition on metals were 51% off, mostly too high, which misses, and is no better than guessing one value for all (rev-vdW-DF2 was 50% off, and misses). The worst was four times too high, in a perfect layer that left its fragments no free site, and 3 more layers gave no value. The 10 chances that a precursor reacts at a collision were 4.2 decades off, too high in 8, which misses, and is no better than guessing one value for all (rev-vdW-DF2 was 4.0 decades off, too high in 8, and misses). About half of those references are our estimates from the dose that saturates a face, whereas the calculation is for its best site. The 12 chances that H₂ or CH₄ reacts at a collision with a metal were 1.6 decades off, too high in 12, which passes (rev-vdW-DF2 was 1.0 decades off, too high in 10, and passes). The 43 full layers' densities were 27% off, which misses. On metals the outcome was right for 42 of 43 molecules that react on heating, and 18 of 27 that leave whole, which misses. Another 5 of its slowest cases hadn't ended. No rate was checked for a precursor of Mo, Ru or Hf, on a native oxide, or for any precursor on a layer.", "The layer is one packing in a small periodic cell, on an ideal slab, and a missing molecule repeats in every cell. A real layer has a range of gaps, and boundaries and dirt, and can spread aside to make room. A co-reactant can also change it, as by hydrolysing a silane's remaining ligands. So these numbers don't say whether a real film grows. No barrier in a layer has been checked against a measurement.", "Forty cases on layers were searched again, from another seed and with twice the effort. In r²SCAN+rVV10, 76 bound states moved by 0.06 eV on average (5% of the binding), and three were lower by 0.2 to 0.9 eV. 126 reactions' tops moved by 0.15 eV (13% of their mean distance from the gas's level): 12 were lower by 0.2 to 1.3 eV, and 14 higher by 0.2 to 1.0. So the fastest rate at 250 °C moved over a hundredfold on 17 of 75 faces. Both searches share their potentials and their rules for sites, and can miss the same path.", "Outside the rates, energies are electronic ones, extrapolated to no smearing, with no zero-point, thermal or entropy terms and no spin–orbit coupling. They hold for this slab and coverage, and the slab's size wasn't varied for this case.", "These are calculated steps on ideal slabs, and no forecast of whether or where a film grows, even where the methods agree. A rule that we built on such steps called 22 of 50 published cases of selective deposition rightly (44%), where always saying “no selectivity” gets 25.", "The SiO₂ slab isn't in its lowest form. The values here count from the slab as it was prepared, unless they say otherwise."], "doubts": ["This is one patch of 1.5 nm² of one glass, whose sites differ from each other and from other patches'. It has strained small rings, and hollows about 5 Å deep."], "on_the_full_layer": {"the_layer_alone": {"room_above_the_roomiest_site_Å": 3.2, "gap_eV": {"r²SCAN+rVV10": 5.7, "HSE06-D3(BJ)": 6.59}, "band_edges_from_the_vacuum_eV": {"r²SCAN+rVV10": {"highest_filled": -6.93, "lowest_empty": -1.22}, "HSE06-D3(BJ)": {"highest_filled": -7.57, "lowest_empty": -0.97}}, "dipole_e_Å": 0.06}, "binding": {"value": {"quantity": "adsorption energy of the whole precursor, which is negative where it binds", "eV": {"r²SCAN+rVV10": -0.52, "HSE06-D3(BJ)": -0.53, "optB88-vdW": -0.69, "rev-vdW-DF2": -0.4, "ωB97M-V": -0.62}, "agreement": "The slab's 5 methods with dispersion agree on the sign, and span 0.29 eV, or 56% of r²SCAN+rVV10's value."}, "held_by": "no bond or hydrogen bond, going by distances", "shortest_distances_Å": {"its Ga to the face's O": 3.23}, "height_of_its_Ga_above_the_undisturbed_layer's_highest_heavy_atom_Å": -0.5, "bader_charge_of_the_bound_molecule_e": 0.01}, "reactions": [{"sort": "exchange of its Me with the face's O–H", "equation": "O–H* + GaMe₃ → O–GaMe₂* + CH₄"}, {"sort": "an attack across the Si–O bond that anchors the inhibitor", "equation": "O–[C₃H₉Si]* + GaMe₃ → O–GaMe₂* + [C₃H₉Si]Me", "outcome": "DFT converged a saddle, which in the learned potential leads from the whole precursor to the products. On the way in between the inhibitors, the potential found no hump that lay above both its own top of the reaction and a level 1.1 eV under the gas.", "values": [{"quantity": "energy of the saddle, from the layer and the gas apart", "eV": {"r²SCAN+rVV10": 1.57, "HSE06-D3(BJ)": 1.74, "optB88-vdW": 1.58, "rev-vdW-DF2": 1.78, "ωB97M-V": 1.54}, "agreement": "The slab's 5 methods with dispersion agree on the sign, and span 0.24 eV, or 15% of r²SCAN+rVV10's value."}, {"quantity": "barrier, from the bound precursor to the saddle", "eV": {"r²SCAN+rVV10": 2.09, "HSE06-D3(BJ)": 2.27, "optB88-vdW": 2.26, "rev-vdW-DF2": 2.18, "ωB97M-V": 2.16}, "agreement": "The slab's 5 methods with dispersion span 0.18 eV, or 9% of r²SCAN+rVV10's value."}, {"quantity": "reaction energy with all the products on the surface, from the layer and the gas apart", "eV": {"r²SCAN+rVV10": -0.14, "HSE06-D3(BJ)": -0.1, "optB88-vdW": -0.17, "rev-vdW-DF2": -0.01, "ωB97M-V": -0.16}, "agreement": "The slab's 5 methods with dispersion agree on the sign, and span 0.16 eV, or 114% of r²SCAN+rVV10's value."}, {"quantity": "reaction energy with its last product in the gas, from the layer and the gas apart", "eV": {"r²SCAN+rVV10": 0.26, "HSE06-D3(BJ)": 0.36, "optB88-vdW": 0.38, "rev-vdW-DF2": 0.33, "ωB97M-V": 0.3}, "agreement": "The slab's 5 methods with dispersion agree on the sign, and span 0.12 eV, or 46% of r²SCAN+rVV10's value."}], "states": [{"state": "the reaction's top", "energy_eV": 1.57, "lengths_Å": {"Si111–C151": 2.2, "Ga150–O96": 1.96, "Si111–O96": 2.13, "Ga150–C151": 2.2}, "height_of_its_Ga_above_the_undisturbed_layer's_highest_heavy_atom_Å": -0.9, "bonded_neighbours_Å": {"O96": "Si74 1.63, Si111 2.13, Ga150 1.96", "Si111": "C112 1.87, C116 1.90, C120 1.90, C151 2.20, O96 2.13", "Ga150": "C155 1.94, C159 1.95, C151 2.20, O96 1.96", "C151": "H153 1.09, H152 1.09, H154 1.11, Si111 2.20, Ga150 2.20"}, "bader_charges_e": {"O96": -1.58, "Si111": 2.88, "Ga150": 1.47, "C151": -0.62}, "gap_eV": {"r²SCAN+rVV10": 4.74, "HSE06-D3(BJ)": 5.53}, "dipole_e_Å": 0.06}, {"state": "the products on the surface", "energy_eV": -0.14, "lengths_Å": {"Si111–C151": 1.88, "Ga150–O96": 1.86, "Si111–O96": 4.37, "Ga150–C151": 3.14}, "height_of_its_Ga_above_the_undisturbed_layer's_highest_heavy_atom_Å": -1.0, "bonded_neighbours_Å": {"O96": "Si74 1.60, Ga150 1.86", "Si111": "C120 1.87, C112 1.87, C151 1.88, C116 1.88", "Ga150": "O96 1.86, C155 1.93, C159 1.94", "C151": "H152 1.09, H153 1.09, H154 1.09, Si111 1.88"}, "bader_charges_e": {"O96": -1.53, "Si111": 2.94, "Ga150": 1.47, "C151": -0.72}, "gap_eV": {"r²SCAN+rVV10": 5.51, "HSE06-D3(BJ)": 6.37}, "dipole_e_Å": 0.21}, {"state": "the surface without what leaves", "energy_eV": 0.26, "lengths_Å": {"Ga150–O96": 1.85}, "height_of_its_Ga_above_the_undisturbed_layer's_highest_heavy_atom_Å": -1.0, "bonded_neighbours_Å": {"O96": "Si74 1.60, Ga150 1.85", "Ga150": "O96 1.85, C159 1.93, C155 1.93"}, "bader_charges_e": {"O96": -1.52, "Ga150": 1.47}, "gap_eV": {"r²SCAN+rVV10": 5.48, "HSE06-D3(BJ)": 6.32}, "dipole_e_Å": 0.22}]}], "rates": {"celsius": [150, 250, 350], "gas_pressure_Pa": 10, "log10_collisions_with_a_site_per_second": [4.4, 4.3, 4.3], "the_whole_molecule": {"vibrations": "estimated", "entropy_of_adsorption_J_per_mol_K_at_250_C_and_1_bar": -153, "desorption": {"log10_prefactor_per_second_at_250_C": 16.1, "arrhenius_activation_energy_eV_at_250_C": {"r²SCAN+rVV10": 0.41, "optB88-vdW": 0.57, "HSE06-D3(BJ)": 0.42, "ωB97M-V": 0.51}, "log10_rate_constant_per_second": {"r²SCAN+rVV10": [11.2, 12.2, 12.8], "rev-vdW-DF2": [12.7, "at once", "at once"], "optB88-vdW": [9.3, 10.6, 11.5], "HSE06-D3(BJ)": [11.1, 12.0, 12.7], "ωB97M-V": [10.0, 11.2, 12.0], "spread": [3.4, null, null]}}, "log10_share_of_sites_taken_if_it_did_not_react": {"r²SCAN+rVV10": [-6.8, -7.8, -8.5], "rev-vdW-DF2": [-8.3, -9.0, -9.5], "optB88-vdW": [-4.9, -6.2, -7.2], "HSE06-D3(BJ)": [-6.7, -7.7, -8.4], "ωB97M-V": [-5.6, -6.9, -7.7], "spread": [3.4, 2.8, 2.3]}}, "reactions": [{"equation": "O–H* + GaMe₃ → O–GaMe₂* + CH₄"}, {"equation": "O–[C₃H₉Si]* + GaMe₃ → O–GaMe₂* + [C₃H₉Si]Me, where the inhibitor's group is in square brackets", "vibrations": "estimated", "over_its_transition_state_from_the_bound_molecule": {"log10_prefactor_per_second_at_250_C": 9.1, "log10_rate_constant_per_second": {"r²SCAN+rVV10": [-16.0, -11.2, -7.9], "rev-vdW-DF2": [-17.0, -12.0, -8.6], "optB88-vdW": [-18.0, -12.8, -9.3], "HSE06-D3(BJ)": [-18.1, -12.9, -9.4], "ωB97M-V": [-16.8, -11.9, -8.5], "spread": [2.1, 1.7, 1.5]}}, "log10_rate_per_site_per_second_if_it_were_the_only_reaction": {"r²SCAN+rVV10": [-22.8, -19.0, -16.4], "rev-vdW-DF2": [-25.3, -21.0, -18.1], "optB88-vdW": [-22.8, -19.1, -16.5], "HSE06-D3(BJ)": [-24.8, -20.6, -17.8], "ωB97M-V": [-22.4, -18.7, -16.2], "spread": [2.9, 2.3, 1.9]}}]}}, "on_the_layer_with_one_molecule_missing": {"the_layer_alone": {"room_above_the_roomiest_site_Å": 4.3, "gap_eV": {"r²SCAN+rVV10": 5.64, "HSE06-D3(BJ)": 6.53}, "band_edges_from_the_vacuum_eV": {"r²SCAN+rVV10": {"highest_filled": -7.07, "lowest_empty": -1.43}, "HSE06-D3(BJ)": {"highest_filled": -7.71, "lowest_empty": -1.18}}, "dipole_e_Å": -0.1}, "binding": {"value": {"quantity": "adsorption energy of the whole precursor, which is negative where it binds", "eV": {"r²SCAN+rVV10": -0.65, "HSE06-D3(BJ)": -0.63, "optB88-vdW": -0.69, "rev-vdW-DF2": -0.48, "ωB97M-V": -0.67}, "agreement": "The slab's 5 methods with dispersion agree on the sign, and span 0.21 eV, or 32% of r²SCAN+rVV10's value."}, "held_by": "bonding of its Ga to the face's O", "shortest_distances_Å": {"its Ga to the face's O": 2.26}, "height_of_its_Ga_above_the_undisturbed_layer's_highest_heavy_atom_Å": 0.0, "bader_charge_of_the_bound_molecule_e": -0.02}, "reactions": [{"sort": "exchange of its Me with the face's O–H", "equation": "O–H* + GaMe₃ → O–GaMe₂* + CH₄", "outcome": "DFT converged a saddle, which in the learned potential leads from the whole precursor to the products. On the way in between the inhibitors, the potential found no hump that lay above both its own top of the reaction and a level 1.1 eV under the gas.", "values": [{"quantity": "energy of the saddle, from the layer and the gas apart", "eV": {"r²SCAN+rVV10": 0.2, "HSE06-D3(BJ)": 0.33, "optB88-vdW": 0.19, "rev-vdW-DF2": 0.4, "ωB97M-V": 0.32}, "agreement": "The slab's 5 methods with dispersion agree on the sign, and span 0.21 eV, or 105% of r²SCAN+rVV10's value."}, {"quantity": "barrier, from the bound precursor to the saddle", "eV": {"r²SCAN+rVV10": 0.85, "HSE06-D3(BJ)": 0.96, "optB88-vdW": 0.88, "rev-vdW-DF2": 0.88, "ωB97M-V": 0.99}, "agreement": "The slab's 5 methods with dispersion span 0.14 eV, or 16% of r²SCAN+rVV10's value."}, {"quantity": "that top less the same reaction's on the clean face, each from its own reactants apart, in its own cell and at its own best site, which needn't be the same one", "eV": {"r²SCAN+rVV10": 0.63, "HSE06-D3(BJ)": 0.7, "optB88-vdW": 0.66, "rev-vdW-DF2": 0.72, "ωB97M-V": 0.53}, "agreement": "The slab's 5 methods with dispersion agree on the sign, and span 0.19 eV, or 30% of r²SCAN+rVV10's value."}, {"quantity": "reaction energy with all the products on the surface, from the layer and the gas apart", "eV": {"r²SCAN+rVV10": -1.73, "HSE06-D3(BJ)": -1.63, "optB88-vdW": -1.8, "rev-vdW-DF2": -1.5, "ωB97M-V": -1.75}, "agreement": "The slab's 5 methods with dispersion agree on the sign, and span 0.30 eV, or 17% of r²SCAN+rVV10's value."}, {"quantity": "reaction energy with its last product in the gas, from the layer and the gas apart", "eV": {"r²SCAN+rVV10": -1.54, "HSE06-D3(BJ)": -1.41, "optB88-vdW": -1.52, "rev-vdW-DF2": -1.31, "ωB97M-V": -1.54}, "agreement": "The slab's 5 methods with dispersion agree on the sign, and span 0.23 eV, or 15% of r²SCAN+rVV10's value."}], "states": [{"state": "the reaction's top", "energy_eV": 0.2, "lengths_Å": {"H98–C143": 1.48, "Ga138–O97": 2.12, "O97–H98": 1.16, "Ga138–C143": 2.2}, "height_of_its_Ga_above_the_undisturbed_layer's_highest_heavy_atom_Å": -0.5, "bonded_neighbours_Å": {"O97": "H98 1.16, Si79 1.61, Ga138 2.12", "H98": "O97 1.16, Ga138 1.90", "Ga138": "H98 1.90, C139 1.94, C147 1.95, C143 2.20, O97 2.12", "C143": "H146 1.09, H144 1.09, H145 1.10, Ga138 2.20"}, "bader_charges_e": {"O97": -1.49, "H98": 0.51, "Ga138": 1.44, "C143": -0.47}, "gap_eV": {"r²SCAN+rVV10": 4.96, "HSE06-D3(BJ)": 5.79}, "dipole_e_Å": -0.05}, {"state": "the products on the surface", "energy_eV": -1.73, "lengths_Å": {"H98–C143": 1.09, "Ga138–O97": 1.87, "O97–H98": 5.38, "Ga138–C143": 5.51}, "height_of_its_Ga_above_the_undisturbed_layer's_highest_heavy_atom_Å": -1.0, "bonded_neighbours_Å": {"O97": "Si79 1.58, Ga138 1.87", "H98": "C143 1.09", "Ga138": "O97 1.87, O94 2.14, C139 1.94, C147 1.96", "C143": "H145 1.09, H98 1.09, H146 1.09, H144 1.09"}, "bader_charges_e": {"O97": -1.54, "H98": -0.01, "Ga138": 1.54, "C143": 0.01}, "gap_eV": {"r²SCAN+rVV10": 4.73, "HSE06-D3(BJ)": 5.56}, "dipole_e_Å": -0.14}, {"state": "the surface without what leaves", "energy_eV": -1.54, "lengths_Å": {"Ga138–O97": 1.87}, "height_of_its_Ga_above_the_undisturbed_layer's_highest_heavy_atom_Å": -1.0, "bonded_neighbours_Å": {"O97": "Si79 1.58, Ga138 1.87", "Ga138": "O97 1.87, O94 2.14, C139 1.94, C147 1.96"}, "bader_charges_e": {"O97": -1.55, "Ga138": 1.54}, "gap_eV": {"r²SCAN+rVV10": 4.73, "HSE06-D3(BJ)": 5.57}, "dipole_e_Å": -0.13}], "positions_Å": {"the reaction's top": "Si79 11.26 6.51 14.87; O97 11.41 5.24 15.86; H98 12.08 5.23 16.81; Ga138 10.44 5.06 17.74; C139 9.63 3.32 18.05; H140 9.92 2.60 17.29; H141 8.55 3.43 18.03; H142 9.92 2.93 19.03; C143 12.58 5.19 18.20; H144 13.40 4.52 17.90; H145 12.33 4.87 19.22; H146 12.96 6.21 18.28; C147 9.77 6.82 18.26; H148 8.80 7.03 17.81; H149 9.65 6.85 19.34; H150 10.47 7.60 17.97"}}, {"sort": "an attack across the Si–O bond that anchors the inhibitor", "equation": "O–[C₃H₉Si]* + GaMe₃ → O–GaMe₂* + [C₃H₉Si]Me"}], "rates": {"celsius": [150, 250, 350], "gas_pressure_Pa": 10, "log10_collisions_with_a_site_per_second": [4.4, 4.3, 4.3], "the_whole_molecule": {"vibrations": "estimated", "entropy_of_adsorption_J_per_mol_K_at_250_C_and_1_bar": -186, "desorption": {"log10_prefactor_per_second_at_250_C": 17.8, "arrhenius_activation_energy_eV_at_250_C": {"r²SCAN+rVV10": 0.53, "optB88-vdW": 0.57, "HSE06-D3(BJ)": 0.51, "ωB97M-V": 0.54}, "log10_rate_constant_per_second": {"r²SCAN+rVV10": [11.5, 12.8, "at once"], "rev-vdW-DF2": ["at once", "at once", "at once"], "optB88-vdW": [11.0, 12.3, "at once"], "HSE06-D3(BJ)": [11.8, 12.9, "at once"], "ωB97M-V": [11.3, 12.6, "at once"]}}, "log10_share_of_sites_taken_if_it_did_not_react": {"r²SCAN+rVV10": [-7.2, -8.4, -9.3], "rev-vdW-DF2": [-9.2, -10.1, -10.6], "optB88-vdW": [-6.6, -8.0, -8.9], "HSE06-D3(BJ)": [-7.4, -8.6, -9.4], "ωB97M-V": [-6.9, -8.2, -9.1], "spread": [2.6, 2.1, 1.7]}}, "reactions": [{"equation": "O–H* + GaMe₃ → O–GaMe₂* + CH₄", "vibrations": "calculated and estimated", "over_its_transition_state_from_the_bound_molecule": {"log10_prefactor_per_second_at_250_C": 11.8, "arrhenius_activation_energy_eV_at_250_C": {"r²SCAN+rVV10": 0.74, "rev-vdW-DF2": 0.77, "optB88-vdW": 0.77, "HSE06-D3(BJ)": 0.85, "ωB97M-V": 0.88}, "log10_rate_constant_per_second": {"r²SCAN+rVV10": [2.9, 4.6, 5.8], "rev-vdW-DF2": [2.6, 4.4, 5.6], "optB88-vdW": [2.6, 4.3, 5.5], "HSE06-D3(BJ)": [1.6, 3.6, 4.9], "ωB97M-V": [1.3, 3.3, 4.7], "spread": [1.6, 1.3, 1.1]}}, "log10_reverse_rate_constant_per_second": {"r²SCAN+rVV10": [-8.9, -4.8, -2.0], "rev-vdW-DF2": [-8.4, -4.3, -1.6], "optB88-vdW": [-9.4, -5.2, -2.3], "HSE06-D3(BJ)": [-9.1, -5.0, -2.1], "ωB97M-V": [-10.5, -6.0, -3.0], "spread": [2.1, 1.7, 1.4]}, "desorption_of_its_by_product": {"log10_rate_constant_per_second": {"r²SCAN+rVV10": ["at once", "at once", "at once"], "rev-vdW-DF2": ["at once", "at once", "at once"], "optB88-vdW": [12.6, 13.0, "at once"], "HSE06-D3(BJ)": ["at once", "at once", "at once"], "ωB97M-V": ["at once", "at once", "at once"]}}, "log10_chance_that_a_colliding_molecule_reacts_before_it_leaves": {"r²SCAN+rVV10": [-8.6, -8.1, -7.8], "rev-vdW-DF2": [-10.9, -10.0, -9.4], "optB88-vdW": [-8.4, -8.0, -7.7], "HSE06-D3(BJ)": [-10.1, -9.4, -8.8], "ωB97M-V": [-10.0, -9.3, -8.7], "spread": [2.5, 2.0, 1.7]}, "log10_rate_per_site_per_second_if_it_were_the_only_reaction": {"r²SCAN+rVV10": [-4.2, -3.8, -3.5], "rev-vdW-DF2": [-6.6, -5.7, -5.1], "optB88-vdW": [-4.0, -3.7, -3.4], "HSE06-D3(BJ)": [-5.8, -5.0, -4.5], "ωB97M-V": [-5.6, -4.9, -4.4], "spread": [2.6, 2.0, 1.7]}}, {"equation": "O–[C₃H₉Si]* + GaMe₃ → O–GaMe₂* + [C₃H₉Si]Me, where the inhibitor's group is in square brackets", "vibrations": "estimated", "over_its_transition_state_from_the_bound_molecule": {"log10_prefactor_per_second_at_250_C": 11.2, "log10_rate_constant_per_second": {"r²SCAN+rVV10": [-14.7, -9.8, -6.4], "rev-vdW-DF2": [-14.9, -9.9, -6.5], "optB88-vdW": [-15.2, -10.1, -6.7], "HSE06-D3(BJ)": [-16.7, -11.4, -7.7], "ωB97M-V": [-14.8, -9.9, -6.5], "spread": [2.0, 1.6, 1.3]}}, "log10_rate_per_site_per_second_if_it_were_the_only_reaction": {"r²SCAN+rVV10": [-21.9, -18.2, -15.7], "rev-vdW-DF2": [-24.1, -20.0, -17.2], "optB88-vdW": [-21.8, -18.1, -15.6], "HSE06-D3(BJ)": [-24.1, -20.0, -17.1], "ωB97M-V": [-21.7, -18.1, -15.6], "spread": [2.4, 1.9, 1.6]}}]}}, "run_times": ["annealing of the layer with the learned potential PET-MAD and D3(BJ), 2 runs (137 to 149 atoms): 374 to 556 s each on 16 vCPUs (AMD EPYC).", "search for the precursor's poses on the layer with the learned potential PET-MAD and D3(BJ), 2 runs (150 to 162 atoms): 822 to 1,278 s each on 16 vCPUs (Intel Xeon).", "search for the precursor's reaction in the layer with the learned potential PET-MAD and D3(BJ), 4 runs (150 to 162 atoms): 2,723 to 3,559 s each on 16 vCPUs (AMD EPYC).", "r²SCAN+rVV10 relaxation of a molecule in the DFT code, with the learned potential PET-MAD choosing the steps, 4 runs (5 to 17 atoms): 27 to 72 s each on 8 vCPUs (AMD EPYC, Intel Xeon).", "r²SCAN+rVV10 single point of a molecule in the DFT code, with a search for lower electronic states, 4 runs (5 to 17 atoms): 23 to 85 s each on 8 vCPUs (AMD EPYC, Intel Xeon).", "r²SCAN+rVV10 relaxation, with the learned potential PET-MAD choosing the steps, 20 runs (133 to 162 atoms): 31 to 259 s each on 16 vCPUs (AMD EPYC, Intel Xeon).", "anneals by molecular dynamics, and relaxations with a learned potential, and not DFT, 6 runs (150 to 162 atoms): 75 to 171 s each on one shared H100.", "r²SCAN+rVV10 single point, with a search for lower electronic states, 16 runs (133 to 162 atoms): 67 to 308 s each on 16 vCPUs (AMD EPYC, Intel Xeon).", "r²SCAN+rVV10 search for a saddle in the DFT code, with the learned potential PET-MAD choosing the steps, 4 runs (150 to 162 atoms): 91 to 281 s each on 16 vCPUs (AMD EPYC, Intel Xeon).", "rev-vdW-DF2 single point, with a search for lower electronic states, 2 runs (137 to 149 atoms): 55 to 59 s each on 16 vCPUs (AMD EPYC).", "optB88-vdW single point, with a search for lower electronic states, 2 runs (137 to 149 atoms): 60 to 127 s each on 16 vCPUs (Intel Xeon).", "HSE06-D3(BJ) single point, with a search for lower electronic states (149 atoms): 14 s on one H200.", "ωB97M-V single point, with a search for lower electronic states (149 atoms): 26 s on one H200.", "rev-vdW-DF2 single point of a molecule in the DFT code, with a search for lower electronic states, 4 runs (5 to 17 atoms): 16 to 48 s each on 8 vCPUs (AMD EPYC, Intel Xeon).", "optB88-vdW single point of a molecule in the DFT code, with a search for lower electronic states, 4 runs (5 to 17 atoms): 17 to 50 s each on 8 vCPUs (AMD EPYC, Intel Xeon).", "HSE06-D3(BJ) single point of a molecule in the DFT code, with a search for lower electronic states, 4 runs (5 to 17 atoms): 14 to 74 s each on 8 vCPUs (AMD EPYC, Intel Xeon).", "ωB97M-V single point of a molecule in the DFT code, with a search for lower electronic states, 4 runs (5 to 17 atoms): 60 to 199 s each on 8 vCPUs (AMD EPYC, Intel Xeon).", "rev-vdW-DF2 single points on 7 structures in the DFT code, with a search for lower electronic states, 2 runs (150 to 162 atoms): 382 to 756 s each on 16 vCPUs (AMD EPYC, Intel Xeon).", "optB88-vdW single points on 7 structures in the DFT code, with a search for lower electronic states, 2 runs (150 to 162 atoms): 644 to 679 s each on 16 vCPUs (AMD EPYC, Intel Xeon).", "HSE06-D3(BJ) single points on 7 structures in the DFT code, with a search for lower electronic states, 2 runs (150 to 162 atoms): 2,037 to 3,779 s each on 16 vCPUs (AMD EPYC, Intel Xeon).", "ωB97M-V single points on 7 structures in the DFT code, with a search for lower electronic states, 2 runs (150 to 162 atoms): 6,416 to 16,404 s each on 16 vCPUs (Intel Xeon).", "r²SCAN+rVV10 force constants by finite differences in the DFT code, 6 runs (137 to 162 atoms): 191 to 981 s each on 16 vCPUs (AMD EPYC, Intel Xeon).", "r²SCAN+rVV10 force constants by finite differences in the DFT code (13 atoms): 1,947 s on 8 vCPUs (Intel Xeon).", "HSE06-D3(BJ) single point, with a search for lower electronic states (137 atoms): 19 s on one H100.", "ωB97M-V single point, with a search for lower electronic states (137 atoms): 30 s on one H100."]}